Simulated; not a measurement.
{"material": "amorphous Si₈₀Y₂₀ oxide", "family": "silicate, aluminate and oxynitride glasses", "design": {"Al": 0, "Mg": 0, "Sr": 0, "La": 0, "Y": 20, "Sc": 0, "Ta": 0, "Ti": 0, "nitrogen": 0}, "nominal_atomic_percent": {"Si": 27.59, "Y": 6.9, "O": 65.52}, "method": "A learned potential (a NEP fitted to r²SCAN) cooled 16 melts of about 400 atoms from 4040 K at 7 K/ps in LAMMPS. Anions were kept from pairing in the melts, and any percentage of N in the name is of the anions. The densities and neighbours are the potential's, at 300 K, over the 16 that stayed amorphous. The mean coordination counts the anions around a cation, which lie within 2.1 Å of Si and 3 Å of Y. The neighbours are counted in the same way. The rest are means over small cells, which the potential quenched faster. r²SCAN in the DFT code relaxed the atoms without spin, in a cell whose volume the potential had set, and HSE06 was run on the result. A gap lies between a cell's highest filled and lowest empty levels at Γ, so tail and defect states count. The formation energy is from the elements' crystals and O₂ and N₂ molecules, with no correction. The quench is many orders of magnitude faster than any real melt's, and the glass has no hydrogen or pores, so a deposited film may be denser or lighter. This composition may crystallise or unmix when it is really melted.", "check_against_measurements": {"summary": "This method's density was compared with 56 measurements on bulk silicate, aluminate and oxynitride glasses, of which 23 were new after the potential's last refit. It was 4% low on average and 11% low at worst, in the only glass with Ta, and a change between two glasses was off by 3.7% (root mean square). Only one glass had Ti, and every one with nitrogen also had Mg, Sr, Sc, Y or La. The number density is the same quantity over the known mean mass, so it has the same errors. No deposited film was compared, and nor was any gap, formation energy or coordination number.", "properties": {"density": {"bar": "met", "least_change_taken_as_resolved": "8%"}, "number density": {"bar": "met", "least_change_taken_as_resolved": "8%"}}}, "density_g_per_cm3": {"mean": 2.752, "standard_error": 0.013}, "atoms_per_nm3": {"mean": 68.018, "standard_error": 0.3}, "mean_coordination": {"mean": 4.417, "standard_error": 0.008}, "formation_energy_ev_per_atom": {"mean": -3.067, "standard_error": 0.01}, "r2scan_gap_ev": {"mean": 4.808, "standard_error": 0.104}, "hse06_gap_ev": {"mean": 5.889, "standard_error": 0.108}, "each_glass_density_g_per_cm3": [2.691, 2.699, 2.768, 2.742, 2.805, 2.778, 2.695, 2.779, 2.739, 2.826, 2.773, 2.779, 2.674, 2.673, 2.803, 2.803], "neighbours": {"Si": {"O": {"number": 4.002, "distance_angstrom": 1.628}}, "Y": {"O": {"number": 6.077, "distance_angstrom": 2.356}}}, "small_cells": {"asked": 6, "relaxed": 6, "with_hse06": 6, "whose_relaxation_ended_early": 0, "with_crystalline_order": 0}, "run_times": ["a learned potential's quench at 7 K/ps in LAMMPS, 4 melts to a run, 4 runs (400 to 403 atoms): 2,916 to 3,119 s each on 4 vCPUs (Intel Xeon).", "a learned potential's quench of 6 small cells in LAMMPS (81 atoms): 240 s on 4 vCPUs (AMD EPYC).", "r²SCAN relaxation, 6 runs (79 to 81 atoms): 43 to 72 s each on 16 vCPUs (AMD EPYC, Intel Xeon).", "r²SCAN single point, 6 runs (79 to 81 atoms): 6 to 17 s each on 16 vCPUs (AMD EPYC, Intel Xeon).", "HSE06 single point, 6 runs (79 to 81 atoms): 13 to 29 s each on 16 vCPUs (AMD EPYC, Intel Xeon)."]}